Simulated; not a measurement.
{"formula": "HfPd5Si", "space_group": "P4/mmm", "property": "Bader charges", "method": {"name": "r²SCAN, with Bader's analysis of the density", "program": "our DFT code", "known_error": "In our tests on over 100 crystals, our DFT code's and VASP's mean charges of an element differed by 0.01 e in the median, and by about 0.3 e at most, in perchlorates, where our DFT code's match a calculation with all the electrons."}, "notes": ["Sites are numbered by element in the order of the structure's list, and are given only where an element's atoms differ by 0.05 e or more.", "A Bader charge is not an oxidation state: in a salt it's usually smaller, and in an alloy it also counts how the atoms share the space.", "Our own script averages the atoms' charges, and gives any maximum of the density on a bond between two like atoms of a non-metal or metalloid to those atoms.", "Electrons between the atoms, as in an electride, count as an atom's unless the density has a maximum there.", "The values leave out spin–orbit coupling."], "structure": {"cell": {"a": 3.98, "c": 6.868}, "sites": [["Hf", "1a", 0, 0, 0], ["Pd", "1c", 0.5, 0.5, 0], ["Pd", "4i", 0, 0.5, 0.2904], ["Si", "1d", 0.5, 0.5, 0.5]], "relaxed_in": "r²SCAN", "starting_structure": "a calculated one from the Alexandria database"}, "values": {"mean_charges_e": {"Hf": 1.86, "Pd": -0.54, "Si": 0.85}, "charges_of_unlike_sites_e": {"Pd1": -0.6, "Pd2": -0.53}, "mean_basin_volumes_Å3": {"Hf": 12.4, "Pd": 17.2, "Si": 10.6}}, "ground_state": {"method": "r²SCAN", "program": "our DFT code", "energy_above_hull_meV_per_atom": 0, "magnetic_order": "none"}, "run_times": {"this_property": ["Our DFT code, r²SCAN single point with Bader charges (7 atoms, 810 k-points): 26 s on 4 vCPUs (AMD EPYC)."]}}